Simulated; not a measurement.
{"film": "amorphous Ge₂As₃Se₅", "guest": "Ta", "method": "Plane-wave PAW DFT in our DFT code, at Γ, in fixed periodic cells with one added atom of the guest. Many starts were proposed by a learned potential, and r²SCAN found every structure here, with a cutoff of 330 eV, coarse grids and a held total spin. Energies are single points at those structures, with a free spin and the program's search for lower electronic states, in r²SCAN, r²SCAN+rVV10 and PBEsol at 570 eV, and in HSE06 and DD-PBE0 at 510 eV. (The cutoffs are smooth, and the program's warnings quote their upper ends, 10% higher.) Another method may prefer another site, spin or path than r²SCAN's. DD-PBE0 is PBE0 with 1/ε∞ of exact exchange, here 0.14. A full shell with a wide gap was tested for a magnetic state only in r²SCAN. There is no spin–orbit coupling, and no thermal or zero-point term. A cell's highest filled and lowest empty Kohn–Sham levels are given where they lie at the guest, shifted for its images, which can put them outside the gap.", "cells": "The film is modelled by 6 periodic cells, with no surface, which were chosen from 10 for a low energy and a wide gap. First a learned NEP potential quenched them from the melt at a median rate of about 0.5 K/ps under 0.3 GPa, and the learned PET-MAD-S 1.6 annealed those. r²SCAN, in an earlier build of our DFT code, then aged each by keeping whichever of over 100 local disturbances lowered it, and r²SCAN+rVV10 relaxed it to zero stress. This record uses 2 of them.", "check_against_measurements": "We found no measured energy of solution or charge level to check these against. In As₂Se₃, cells with Cu, Ag or Au are stablest at −1 at mid-gap, while tracers of all three drift as about +1 in the real glass. In HSE06, +1 lies under 0.1 eV higher (4% of the gap or less). The guest's Bader charge is nearly the same at both, so the glass holds the two further electrons. Ten ions' bonds in silica, two silicate glasses and As₂Se₃ were a mean of 3.7% from those in X-ray absorption, and mostly too long, which missed our mark of 3%. The measured ions have compensating charges nearby, which these lack, and six are in a glass of another composition.", "known_errors": "Cells scatter by a median 0.14 eV, and in 10 trials another seed's first search moved the stablest energy by a mean of 0.15 eV (each about 6% of a typical one), and at worst by 0.65 eV. In cells four times as large, 9 energies at charge +1 moved by a mean of 0.02 eV (about 1%), 16 at +2 by 0.10 eV (2%), and 10 at higher charges by 0.25 eV (5%), and at worst by 0.53 eV. About a tenth of charged sites have a potential that is centred away from the guest, and can be further off. VASP's r²SCAN, at the same structures, differed from 21 energies of solution by a mean of 0.04 eV (1.5%). A search twice as hard found a site over 0.1 eV lower for 16 of 81 charges, and ended that much higher for 3. Real films have rarer and deeper sites, and other defects, than a few small cells do, and their density may differ.", "film_alone": {"atoms_in_a_cell": {"As": 30, "Ge": 20, "Se": 50}, "density_g_per_cm3": 4.48, "r²SCAN_permittivity_at_Γ_as_a_median_of_three_cells": {"static": 9.21, "optical": 6.99}, "gap_at_Γ_eV": {"r²SCAN": 1.32, "r²SCAN+rVV10": 1.31, "PBEsol": 1.06, "HSE06": 1.78, "DD-PBE0": 1.85}, "flaws_summed_over_these_cells": {"As with 4 bonds": 1, "Ge with 3 bonds": 2, "Ge with 2 bonds": 2, "Se with 3 bonds": 3, "Se with 1 bonds": 2}}, "definitions": "An energy of solution is that of moving one atom from its own crystal (bcc Ta, relaxed in each semilocal method on a dense mesh), or from the vacuum, to the lowest site found in a cell. Any electrons go to or from the middle of that method's gap. A real contact sets another Fermi level, and each eV higher adds the charge × 1 eV, so a negative energy needn't mean that the metal dissolves. A charge is the whole cell's, and needn't be the guest's oxidation state. Its images are corrected by Kumagai and Oba's scheme. Charges from 0 to +5 were tried. A learned potential relaxed over 100 starts in a cell, in its voids and its bonds, and at each charge r²SCAN relaxed the lowest few and some others. The guest replaces no atom, so a slow reaction with the film could end lower. A charge has values only if r²SCAN leaves no loose electron, hole or spin in the film in at least half of the cells, though the film's own bonds may take up or give a pair of electrons. A level under 0 or over the gap lies in a band. Two of the film's atoms count as bonded up to 0.33 Å over their covalent radii's sum, unless both are Si, Ge, B or P and they share two or more N, O or C neighbours. A bond is listed as broken or made only if their distance also changes by over 0.5 Å, and a metal's contacts with metals, Si or Ge aren't listed.", "stablest_charge_at_mid-gap": {"r²SCAN": "+1", "r²SCAN+rVV10": "+1", "PBEsol": "+1", "HSE06": "+1", "DD-PBE0": "+1"}, "its_mean_energy_of_solution_eV": {"from_its_crystal": {"r²SCAN": -0.58, "r²SCAN+rVV10": -0.62, "PBEsol": -0.78}, "from_the_free_atom": {"r²SCAN": -8.5, "r²SCAN+rVV10": -8.93, "PBEsol": -9.72, "HSE06": -8.16, "DD-PBE0": -8.35}}, "references'_moments_μB": {"the_free_atom": 3.0}, "mean_charge_levels_over_the_valence_edge_eV": {"r²SCAN": {"+5/+3": -0.72, "+3/+1": -0.16}, "r²SCAN+rVV10": {"+5/+3": -0.74, "+3/+1": -0.15}, "PBEsol": {"+5/+3": -0.66, "+3/+1": -0.25}, "HSE06": {"+5/+3": -0.4, "+3/+1": 0.09}, "DD-PBE0": {"+5/+3": -0.37, "+3/+1": 0.1}}, "methods_agree_on": {"the_stablest_charge": true, "the_sign_from_its_crystal": true, "the_sign_from_the_free_atom": true}, "by_charge": {"+1": {"mean_from_its_crystal_eV": {"r²SCAN": -0.58, "r²SCAN+rVV10": -0.62, "PBEsol": -0.78}, "mean_from_the_free_atom_eV": {"r²SCAN": -8.5, "r²SCAN+rVV10": -8.93, "PBEsol": -9.72, "HSE06": -8.16, "DD-PBE0": -8.35}, "r²SCAN_lowest_sites": {"cell 1": {"from_its_crystal_eV": -0.55, "charge_correction_in_that_eV": 0.11, "film's_bonds_changed": {"broken": {"As–Se": 5, "Ge–Se": 6}, "made": {"As–As": 1, "As–Se": 3, "Ge–Se": 6}}, "neighbours_Å": "Se 2.41, Se 2.50, Se 2.52, Se 2.56, Se 2.57, As 3.09", "guest's_Bader_charge_e": 1.85, "cell's_moment_μB": 0, "atoms_within_3.6_Å_of_the_guest_xyz": "Se -0.69 -1.06 2.05; Se -0.95 -1.25 -1.94; Se 1.57 1.92 -0.47; Se -1.99 1.61 -0.11; Se 2.12 -1.41 -0.36; As 1.62 1.77 1.94; Ge -2.83 0.29 1.89"}, "cell 2": {"from_its_crystal_eV": -0.62, "charge_correction_in_that_eV": 0.11, "film's_bonds_changed": {"broken": {"As–As": 1, "As–Se": 3, "As–Ge": 1, "Ge–Se": 1}, "made": {"As–Se": 2, "As–As": 1, "Ge–Ge": 1}}, "neighbours_Å": "Se 2.56, Se 2.57, As 2.68, Se 2.73, As 2.73, Se 2.73, Se 2.74, As 2.75", "guest's_Bader_charge_e": 1.71, "cell's_moment_μB": 0, "lowest_empty_level": {"over_the_film's_valence_edge_eV": 0.81, "share_on_the_guest": 0.22}, "atoms_within_3.6_Å_of_the_guest_xyz": "Se -2.50 -0.05 0.55; Se 2.07 -1.25 0.84; As -0.82 -2.50 0.52; Se -0.09 0.57 2.66; As -1.19 0.39 -2.43; Se -0.46 -1.84 -1.97; Se 1.90 1.00 -1.71; As 0.81 2.61 -0.29"}}}, "+2": {"mean_from_its_crystal_eV": {"r²SCAN": 0.29, "r²SCAN+rVV10": 0.25, "PBEsol": 0.07}, "mean_from_the_free_atom_eV": {"r²SCAN": -7.63, "r²SCAN+rVV10": -8.05, "PBEsol": -8.87, "HSE06": -7.21, "DD-PBE0": -7.42}, "r²SCAN_lowest_sites": {"cell 1": {"from_its_crystal_eV": 0.28, "charge_correction_in_that_eV": 0.43, "film's_bonds_changed": {"broken": {"As–Se": 5, "Ge–Se": 7}, "made": {"As–As": 1, "As–Se": 3, "Ge–Se": 6}}, "neighbours_Å": "Se 2.41, Se 2.50, Se 2.51, Se 2.55, Se 2.60, As 3.12", "guest's_Bader_charge_e": 1.86, "cell's_moment_μB": 1.0, "guest's_Hirshfeld_moment_μB": 0.01, "atoms_within_3.6_Å_of_the_guest_xyz": "Se -0.72 -1.06 2.04; Se 1.52 1.94 -0.40; Se -0.92 -1.25 -1.98; Se 2.09 -1.42 -0.35; Se -2.06 1.58 -0.17; As 1.59 1.76 2.02; Ge -2.85 0.28 1.88"}, "cell 2": {"from_its_crystal_eV": 0.3, "charge_correction_in_that_eV": 0.47, "film's_bonds_changed": {"broken": {"As–As": 1, "As–Se": 3, "As–Ge": 1, "Ge–Se": 1}, "made": {"As–Se": 2, "As–As": 1, "Ge–Ge": 1, "Ge–Se": 1}}, "neighbours_Å": "Se 2.56, Se 2.57, As 2.69, Se 2.71, Se 2.72, As 2.74, As 2.75, Se 2.76", "guest's_Bader_charge_e": 1.71, "cell's_moment_μB": 1.0, "guest's_Hirshfeld_moment_μB": 0.06, "atoms_within_3.6_Å_of_the_guest_xyz": "Se -2.48 0.17 0.61; Se 2.05 -1.33 0.81; As -0.88 -2.50 0.50; Se 1.85 0.97 -1.73; Se 0.03 0.45 2.68; As -1.27 0.30 -2.41; As 0.88 2.59 -0.23; Se -0.48 -1.91 -1.94"}}}, "+3": {"mean_from_its_crystal_eV": {"r²SCAN": 1.05, "r²SCAN+rVV10": 0.99, "PBEsol": 0.77}, "mean_from_the_free_atom_eV": {"r²SCAN": -6.87, "r²SCAN+rVV10": -7.31, "PBEsol": -8.16, "HSE06": -6.56, "DD-PBE0": -6.71}, "r²SCAN_lowest_sites": {"cell 1": {"from_its_crystal_eV": 1.0, "charge_correction_in_that_eV": 0.96, "film's_bonds_changed": {"broken": {"As–Se": 3}, "made": {"As–As": 1, "As–Se": 1}}, "neighbours_Å": "Se 2.46, Se 2.55, Se 2.55, Se 2.60, As 2.69, As 2.75, Se 3.02", "guest's_Bader_charge_e": 1.77, "cell's_moment_μB": 0, "atoms_within_3.6_Å_of_the_guest_xyz": "Se -1.23 -1.65 -1.36; Se 1.88 -0.81 1.53; Se -1.25 1.91 -1.15; Se -1.86 -0.13 1.82; As 2.18 -1.38 -0.76; As 2.20 0.97 -1.32; Se 0.91 2.30 1.74"}, "cell 2": {"from_its_crystal_eV": 1.09, "charge_correction_in_that_eV": 1.08, "film's_bonds_changed": {"broken": {"As–As": 1, "As–Se": 3, "As–Ge": 1, "Ge–Se": 1}, "made": {"As–Se": 2, "As–As": 1, "Ge–Ge": 1, "Ge–Se": 1}}, "neighbours_Å": "Se 2.58, Se 2.60, Se 2.68, Se 2.71, As 2.73, As 2.74, As 2.75, Se 2.76", "guest's_Bader_charge_e": 1.73, "cell's_moment_μB": 0, "lowest_empty_level": {"over_the_film's_valence_edge_eV": -0.13, "share_on_the_guest": 0.27}, "atoms_within_3.6_Å_of_the_guest_xyz": "Se 2.02 -1.36 0.85; Se -2.44 0.56 0.70; Se 1.80 0.90 -1.77; Se 0.14 0.36 2.68; As -0.94 -2.51 0.54; As -1.36 0.20 -2.37; As 0.98 2.56 -0.22; Se -0.48 -1.97 -1.88"}}}, "+5": {"mean_from_its_crystal_eV": {"r²SCAN": 3.81, "r²SCAN+rVV10": 3.77, "PBEsol": 3.16}, "mean_from_the_free_atom_eV": {"r²SCAN": -4.11, "r²SCAN+rVV10": -4.54, "PBEsol": -5.77, "HSE06": -3.98, "DD-PBE0": -4.13}, "r²SCAN_lowest_sites": {"cell 1": {"from_its_crystal_eV": 3.96, "charge_correction_in_that_eV": 3.1, "film's_bonds_changed": {"broken": {"As–Se": 1, "Ge–Se": 2}, "made": {"As–Se": 1, "Ge–Se": 3}}, "neighbours_Å": "Se 2.54, Se 2.57, Se 2.59, Se 2.71, Se 2.77, Ge 2.77, Se 2.81", "guest's_Bader_charge_e": 1.81, "cell's_moment_μB": 0, "lowest_empty_level": {"over_the_film's_valence_edge_eV": -0.61, "share_on_the_guest": 0.36}, "atoms_within_3.6_Å_of_the_guest_xyz": "Se 2.20 0.60 1.12; Se 0.55 -2.42 0.68; Se -1.08 0.70 2.25; Se 0.39 -0.88 -2.53; Se -2.53 -1.10 0.27; Ge 1.20 2.27 -1.04; Se -1.75 1.73 -1.36; Ge 2.13 -1.52 2.19; Ge -1.71 -1.74 2.61"}, "cell 2": {"from_its_crystal_eV": 3.66, "charge_correction_in_that_eV": 2.47, "film's_bonds_changed": {"broken": {"As–Se": 2, "Ge–Se": 1}, "made": {"As–Ge": 1, "As–Se": 2, "Ge–Se": 1}}, "neighbours_Å": "Se 2.42, Se 2.45, Se 2.51, As 2.68, Se 2.74, Ge 2.96, As 3.15", "guest's_Bader_charge_e": 1.77, "cell's_moment_μB": 0, "atoms_within_3.6_Å_of_the_guest_xyz": "Se 1.14 -1.08 -1.85; Se -1.86 -1.57 -0.24; Se 1.37 -0.86 1.92; As -0.41 2.15 -1.55; Se 0.22 2.16 1.67; Ge -2.80 0.30 0.93; As -1.80 2.55 0.41"}}}}, "charges_with_no_value": {"0": "In r²SCAN a hole lies in the film, or in a new bond between its anions, in most or all of the cells.", "+4": "In r²SCAN a hole lies in the film, or in a new bond between its anions, in most or all of the cells."}, "doubts": ["Some of these results are doubtful; see the notes after them."], "notes_on_the_results": {"doubts": ["The search found the cell lower at mid-gap at charge 0, which has no value.", "At charge +1 in cell 1, the guest binds to or undoes a flaw of the cell's own (Ge with 2 bonds, Se with 1 bonds, Se with 3 bonds), which may hold some of the charge, and may be rarer in a real film.", "At charge +1 in cell 2, the guest binds to or undoes a flaw of the cell's own (Ge with 3 bonds, Se with 1 bonds, Se with 3 bonds), which may hold some of the charge, and may be rarer in a real film.", "At charge +1, the cells' sites rank quite differently in PBEsol than in r²SCAN, so the mean there is probably too high, and its levels unsure.", "At charge +2 in cell 1, in r²SCAN, r²SCAN+rVV10, PBEsol, HSE06 and DD-PBE0, a hole lies in the film, or in a new bond between its anions.", "At charge +2 in cell 1, the program questions the state or energy in HSE06 and DD-PBE0 (gap_may_close).", "At charge +2 in cell 1, the guest binds to or undoes a flaw of the cell's own (Ge with 2 bonds, Se with 1 bonds, Se with 3 bonds), which may hold some of the charge, and may be rarer in a real film.", "At charge +2 in cell 2, the guest binds to or undoes a flaw of the cell's own (Ge with 3 bonds, Se with 1 bonds, Se with 3 bonds), which may hold some of the charge, and may be rarer in a real film.", "At charge +2 in cell 2, the charge may only just stay at the guest, as it didn't in the search's first look, which can have been at another site.", "At charge +3 in cell 2, the guest binds to or undoes a flaw of the cell's own (Ge with 3 bonds, Se with 1 bonds, Se with 3 bonds), which may hold some of the charge, and may be rarer in a real film.", "At charge +5 in cell 1, the guest binds to or undoes a flaw of the cell's own (Ge with 2 bonds, Ge with 3 bonds, Se with 3 bonds), which may hold some of the charge, and may be rarer in a real film.", "At charge +5 in cell 2, the guest binds to or undoes a flaw of the cell's own (Ge with 3 bonds, Se with 1 bonds, Se with 3 bonds), which may hold some of the charge, and may be rarer in a real film."]}, "run_times": ["the guest's starting places, by geometry alone, 2 runs: 7 s each on 4 vCPUs (AMD EPYC 9755).", "relaxations with a learned potential, and not DFT, 24 runs (101 atoms): 3 to 22 s each on one shared H100.", "relaxations at each charge, in r²SCAN at the searches' cutoff, in our DFT code, 2 runs (101 atoms): 381 to 409 s each on one H100.", "single points in r²SCAN, then r²SCAN+rVV10, then PBEsol, with the search for lower states, in our DFT code, 12 runs (100 to 101 atoms): 223 to 1,904 s each on 8 vCPUs (AMD EPYC, AMD EPYC 9755, Intel Xeon).", "single points in HSE06, then DD-PBE0, with the search for lower states, in our DFT code, 2 runs (100 atoms): 1,172 to 3,849 s each on 16 vCPUs (AMD EPYC, Intel Xeon).", "relaxations at each charge, in r²SCAN at the searches' cutoff, in our DFT code, 2 runs (101 atoms): 4,058 to 9,598 s each on 4 vCPUs (AMD EPYC 9755).", "single points in HSE06, then DD-PBE0, with the search for lower states, in our DFT code, 10 runs (101 atoms): 39 to 97 s each on one H100.", "relaxations of the film with the guest taken out, in r²SCAN at the searches' cutoff, in our DFT code, 2 runs (100 atoms): 1,709 to 3,237 s each on 4 vCPUs (AMD EPYC 9755).", "single points in r²SCAN, with the search for lower states, in our DFT code, 2 runs (100 atoms): 550 to 954 s each on 8 vCPUs (AMD EPYC 9755).", "the free atom in r²SCAN, in our DFT code (1 atoms): 185 s on 8 vCPUs (Intel Xeon).", "the free atom in r²SCAN+rVV10, in our DFT code (1 atoms): 312 s on 8 vCPUs (Intel Xeon).", "the free atom in PBEsol, in our DFT code (1 atoms): 91 s on 8 vCPUs (AMD EPYC).", "the free atom in HSE06, in our DFT code (1 atoms): 146 s on 8 vCPUs (AMD EPYC).", "the free atom in DD-PBE0, in our DFT code (1 atoms): 155 s on 8 vCPUs (AMD EPYC 9755).", "the guest's own crystal, relaxed in r²SCAN, in our DFT code (1 atoms): 25 s on 8 vCPUs (Intel Xeon).", "the guest's own crystal, relaxed in r²SCAN+rVV10, in our DFT code (1 atoms): 25 s on 8 vCPUs (Intel Xeon).", "the guest's own crystal, relaxed in PBEsol, in our DFT code (1 atoms): 19 s on 8 vCPUs (AMD EPYC)."]}